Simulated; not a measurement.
{"formula": "BeZnGe2As4", "space_group": "I-4", "property": "effective masses", "method": {"name": "r²SCAN without spin–orbit coupling or phonons, as the bare bands' conductivity masses, averaged over each edge's carriers at 300 K", "program": "The DFT code and BoltzTraP2 26.3.1", "known_error": "In our tests against HSE06 with spin–orbit coupling, r²SCAN's mean masses were 8% off for the electrons of 12 semiconductors and 13% off for the holes of nine, which were mostly too light."}, "notes": ["A carrier's mass is the harmonic mean over directions.", "The distance to the next band is the least at one k-point, among the states within 0.1 eV of the edge.", "Spin–orbit coupling splits a degenerate valence top, and can make the holes' density-of-states mass lighter.", "Coordinates of k are in the reciprocal axes of the conventional cell."], "values": {"electron_mass_mₑ": 0.24, "electron_masses_by_direction_mₑ": {"in the ab plane": 0.22, "along c": 0.3}, "electron_density_of_states_mass_mₑ": 0.37, "effective_density_of_conduction_states_at_300_K_per_cm3": 5.7e+18, "conduction_bottom_at": "zone-boundary point k = (0.5, 0.5, 0)", "distance_to_the_next_conduction_band_eV": 0.26, "hole_mass_mₑ": 0.33, "hole_masses_by_direction_mₑ": {"in the ab plane": 0.33, "along c": 0.35}, "hole_density_of_states_mass_mₑ": 0.89, "effective_density_of_valence_states_at_300_K_per_cm3": 2.1e+19, "valence_top_at": "Γ", "distance_to_the_next_valence_band_eV": 0.0}, "structure": {"cell": {"a": 5.53, "c": 11.051}, "sites": [["Be", "2a", 0, 0, 0], ["Zn", "2c", 0, 0.5, 0.25], ["Ge", "2b", 0, 0, 0.5], ["Ge", "2d", 0, 0.5, 0.75], ["As", "8g", 0.2363, 0.2369, 0.12]], "relaxed_in": "r²SCAN", "starting_structure": "a calculated one from the Open Quantum Materials Database"}, "ground_state": {"method": "r²SCAN", "program": "dft", "energy_above_hull_meV_per_atom": 9, "magnetic_order": "none"}, "notes_on_the_results": {"notes": ["Two bands meet at the valence top.", "The remaining notes are on the crystal's structure and ground state.", "At its size, the gap in r²SCAN is typically 20 to 40% too narrow, by our tests, and can be under half the real one."]}, "run_times": {"this_property": ["r²SCAN single point with band energies, 2 runs (8 atoms, 4×4×4 k-mesh): 14 s (bands at 67 k-points) and 23 s (bands at 104 k-points) on 4 vCPUs (AMD EPYC).", "r²SCAN single point with band energies, 4 runs (8 atoms, 4×4×4 k-mesh): from 12 s (bands at 320 k-points) to 27 s (bands at 269 k-points) on 16 vCPUs, summing to 72 s.", "BoltzTraP2, band interpolation and Boltzmann transport (8 atoms, 5 bands, 697 irreducible k-points): 34 s on 4 vCPUs (AMD EPYC).", "Together these used 24 vCPU-minutes."]}}